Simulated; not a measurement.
{"formula": "GaAl3N4", "space_group": "Pmn2_1", "property": "self-trapping of a carrier as a small polaron", "of": {"carrier": "electron"}, "method": {"name": "r²SCAN supercell at one k-point, searched from several distortions in PBEsol, with the carrier's self-interaction avoided by taking its energy from an orbital of the distorted, neutral cell and its forces from a run with a twentieth of it, and corrected for the cell's size", "program": "VASP 6.6.1, with our DFT code for the permittivities, and pydefect 0.10.1 for the correction", "known_error": "In 34 cases in oxides and halides, of which only three were free holes, it agreed with measurement on whether a carrier traps itself."}, "notes": ["A starting distortion around a single atom was calculated for Ga and Al, and for no other element.", "Only a few of the crystal's bonds and sites were distorted, so a trap elsewhere isn't ruled out.", "The remaining notes are on the crystal's structure and ground state.", "The gap in r²SCAN is typically 20 to 30% too narrow, by our tests."], "structure": {"cell": {"a": 6.248, "b": 5.41, "c": 5.039}, "sites": [["Ga", "2a", 0, 0.1661, 0], ["Al", "2a", 0, 0.8314, 0.4996], ["Al", "4b", 0.2499, 0.3339, 0.4995], ["N", "2a", 0, 0.1651, 0.3899], ["N", "2a", 0, 0.8248, 0.876], ["N", "4b", 0.2444, 0.6631, 0.3758]], "relaxed_in": "r²SCAN", "starting_structure": "a calculated one from the Alexandria database"}, "values": {"trapping_energy_eV": 0.0}, "ground_state": {"method": "r²SCAN", "program": "our DFT code", "energy_above_hull_meV_per_atom": 2, "magnetic_order": "none"}, "notes_on_the_results": {"notes": ["The supercell has 64 atoms, and its images lie 9.7 Å apart. In that cell, at one mean-value k-point, away from Γ, VASP relaxed three starting distortions with PBEsol, in which none bound the electron, and then the likeliest that hadn't stayed localised with r²SCAN. In r²SCAN, at that k-point, the undistorted cell's lowest empty orbital is 69% on N, 20% on Ga and 10% on Al, counting only what lies within spheres about the atoms, which would miss much of it if it is s-like.", "No self-trapped electron was found. Held on and around one Ga (one with 4 N neighbours), it costs 0.8 eV more than a free one in PBEsol. From the likeliest other starting structure it spread too far to count as localised in both functionals, even when the forces that it exerts on the atoms were artificially increased. So the trapping energy is given as 0. A large polaron, wider than the cell, isn't ruled out."]}, "run_times": {"this_property": ["Our DFT code, r²SCAN single point (16 atoms, 54 k-points): 5 s on 4 vCPUs (AMD EPYC).", "Our DFT code, r²SCAN DFPT Γ-point phonons, permittivity and Born charges with their ground state (16 atoms, 54 k-points, further k-points of its own for the field's response): 25 s on 16 vCPUs (AMD EPYC).", "pydefect, finite-size charge corrections: 4 s on 4 vCPUs (AMD EPYC)."]}}